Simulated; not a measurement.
{"formula": "PaCuPO", "space_group": "P4/nmm", "property": "magnetic ground state among collinear orders", "method": {"name": "r²SCAN", "program": "dft", "known_error": "On compounds of Ce, Yb and the actinides in our tests, it told rightly whether a magnet has a net moment or is an antiferromagnet in 29 of 41, and gave moments to 30 of 43 that have no magnetic order. Its competing phases and elements may have used any of our builds. Put on one zero, their energies agreed within 0.13 meV per atom in nine of ten, but about one magnetic run in fifty ended in another state."}, "notes": ["The moments are spins alone, and a site's is that within a sphere whose radius is about 0.4 of its atom's shortest bond.", "The values with spin–orbit coupling rest on a further run, with no atom moved and the spins started along c. All the others leave it out.", "The polarisation is averaged over about 0.1 eV.", "Few compounds of Pa have been made, so a missing competing phase is likelier than usual.", "A partly filled 5f shell has several states in r²SCAN, and a calculation can end in one that is up to 0.1 eV per atom above the lowest, with another gap and another ranking of the magnetic orders. In our tests, r²SCAN's volumes for metals with moments on uranium, plutonium or americium ran from 6% too small to 15% too large.", "The fillings of the 5f orbitals in these states weren't compared, so some of the difference between them may not be a coupling of the spins.", "DFT can miss strong correlation in the 5f bands of protactinium, so the real states at the Fermi level may be quite different.", "r²SCAN can give a metal moments that are too large, or that the real one lacks, and can choose the wrong order."], "caution": "Some of these results are doubtful; see the notes after them.", "values": {"magnetic_order": "ferromagnetic", "kind_of_order_is_decided_in_this_method": true, "net_moment_μB_per_formula_unit": 0.87, "magnetisation_T": 0.17, "site_moments_μB": {"Pa": 0.62}, "spin_polarisation_at_fermi_level_percent": 78, "with_spin_orbit": {"sizes_of_spin_moments_μB": {"Pa": 0.48}, "net_spin_moment_μB_per_formula_unit": 0.72}, "without_it_on_the_same_k_points": {"sizes_of_spin_moments_μB": {"Pa": 0.62}, "net_spin_moment_μB_per_formula_unit": 0.87}, "list_of_orders": [{"order": "parallel spins", "energy_meV_per_magnetic_atom": 0}, {"order": "spins opposed in none of the Pa–Pa pairs at 3.78 Å, all at 3.84 Å and none at 6.14 Å", "energy_meV_per_magnetic_atom": 27}, {"order": "spins opposed in half of the Pa–Pa pairs at 3.78 Å, half at 3.84 Å and half at 6.14 Å (0.5 μB on Pa)", "energy_meV_per_magnetic_atom": 35}, {"order": "spins opposed in half of the Pa–Pa pairs at 3.78 Å, 1/4 at 3.84 Å and 1/4 at 6.14 Å (0.5 μB on Pa)", "energy_meV_per_magnetic_atom": 36}, {"order": "spins opposed in all of the Pa–Pa pairs at 3.78 Å, half at 3.84 Å and half at 6.14 Å (0.4 μB on Pa)", "energy_meV_per_magnetic_atom": 44}]}, "structure": {"origin_choice": 2, "cell": {"a": 3.779, "c": 8.288}, "sites": [["Pa", "2c", 0.25, 0.25, 0.3336], ["Cu", "2a", 0.75, 0.25, 0], ["P", "2c", 0.25, 0.25, 0.8253], ["O", "2b", 0.75, 0.25, 0.5]], "relaxed_in": "r²SCAN", "starting_structure": "a calculated one from the Alexandria database"}, "ground_state": {"method": "r²SCAN", "program": "dft", "energy_above_hull_meV_per_atom": 0}, "notes_on_the_results": {"notes": ["By their coarse meshes of k-points, the list's energies can be several meV off.", "The moments on protactinium are the spins alone, without the orbital moment, which opposes the spin and is usually as large or larger. The real moments on protactinium, and their order, may be quite different, and in many such metals they vanish.", "This is the lowest state found from eight collinear starts. The list's distances and energies, per Pa, are from rougher runs with fewer k-points, on the structure relaxed from parallel spins. With the two compared states relaxed and with the full k-points, the best other state lies 25 meV per Pa higher. The list leaves out further states, from +55 up.", "Spin–orbit coupling takes the ground state's density of states at the Fermi level from 0.48 to 0.65 per eV per atom. So large a change may come from a sharp peak, and is then unreliable."]}}